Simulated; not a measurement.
{"formula": "HfV2Fe9", "space_group": "R-3m", "property": "plasma frequency and Fermi velocity", "method": {"name": "r²SCAN", "program": "The DFT code and BoltzTraP2 26.3.1", "known_error": "In our tests on 28 metals, its plasma frequencies missed the measured ones by 13% in the median and were mostly too high, most of all in the magnets Fe and FeSn, at 1.7 and 2.6 times the measured."}, "notes": ["BoltzTraP2 interpolated the bands from 1030 irreducible k-points. The sums over the Fermi surface are at 300 K, without spin–orbit coupling. The plasma frequency is Drude's, unscreened. All electrons are taken to have one mean free path λ, which isn't calculated. Correlations that make electrons heavier are left out.", "These are the figures of the magnetic order that is given, and can change much with that order.", "The remaining notes are on the crystal's structure and ground state.", "r²SCAN puts the magnetic metals Cr, Fe and Co too low in energy beside many of their compounds, so one that has been made can seem unstable, most of all where that element is among its competing phases.", "r²SCAN can give a metal moments that are too large, or that the real one lacks, and can choose the wrong order."], "structure": {"cell": {"a": 4.844, "c": 23.366}, "sites": [["Hf", "3a", 0, 0, 0], ["V", "6c", 0, 0, 0.143], ["Fe", "3b", 0, 0, 0.5], ["Fe", "6c", 0, 0, 0.3329], ["Fe", "18h", 0.1659, 0.8341, 0.2475]], "relaxed_in": "r²SCAN", "starting_structure": "a calculated one from the Alexandria database"}, "values": {"plasma_frequency_eV": 2.72, "rms_fermi_velocity_1e5_m_per_s": 2.9, "resistivity_times_mean_free_path_1e-16_ohm_m2": 23.3, "lowest_plasma_frequency_eV": 2.71, "highest_plasma_frequency_eV": 2.74, "resistivity_times_mean_free_path_along_best_axis_1e-16_ohm_m2": 21.8, "resistivity_times_mean_free_path_along_worst_axis_1e-16_ohm_m2": 24.1, "spin_polarisation_of_current_percent": 65}, "ground_state": {"method": "r²SCAN", "program": "dft", "energy_above_hull_meV_per_atom": 119, "magnetic_order": "ferrimagnetic"}, "notes_on_the_results": {"notes": ["The plasma frequency is 2.71 eV in the ab plane and 2.74 along c, with a root mean square of 2.72.", "The resistivity times λ is 24.1 × 10⁻¹⁶ Ω m² in the ab plane and 21.8 along c, with a harmonic mean of 23.3.", "The mean plasma frequency is 2.47 eV for the majority spin and 1.14 eV for the minority spin, which add in squares. In these sums the two spins have 0.17 and 0.28 states per eV and atom, with root-mean-square velocities of 4.31 and 1.53 × 10⁵ m/s. With one relaxation time, the current's spin polarisation is 65%, in favour of the majority spin."]}, "run_times": {"this_property": ["r²SCAN single point with band energies, 10 runs (12 atoms, 675 k-points, spin-polarised): from 32 s (bands at 58 k-points) to 72 s (bands at 320 k-points) on 16 vCPUs (Intel Xeon), summing to 8.2 min.", "BoltzTraP2, band interpolation and Boltzmann transport, 4 runs (12 atoms, 16 bands): from 5 s (58 irreducible k-points) to 9 s (1,030 irreducible k-points) on 4 vCPUs (AMD EPYC), summing to 25 s.", "Together these used 2.2 vCPU-hours."]}}